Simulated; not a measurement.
{"formula": "BaFeSi", "space_group": "Cmcm", "property": "magnetic ground state among collinear orders", "method": {"name": "r²SCAN+rVV10", "program": "dft", "known_error": "On metals of V to Ni other than oxides and halides in our tests, it told rightly whether a magnet has a net moment or is an antiferromagnet in 82 of 96, made strong magnets' net moments 14% too large on average, and gave moments to 13 of 22 that have no magnetic order. Its competing phases and elements may have used any of our builds. Put on one zero, their energies agreed within 0.13 meV per atom in nine of ten, but about one magnetic run in fifty ended in another state."}, "notes": ["The moments are spins alone, and a site's is that within a sphere whose radius is about 0.4 of its atom's shortest bond.", "r²SCAN puts the magnetic metals Cr, Fe and Co too low in energy beside many of their compounds, so one that has been made can seem unstable, most of all where that element is among its competing phases.", "Plain r²SCAN's moments in the antiferromagnetic metals that we tested were about right where the measured ones are large, but 1 to 2 μB too high where those are about 2 μB or less. Plain r²SCAN also gives moments, small or large, to many metals that have no magnetic order."], "caution": "Some of these results are doubtful; see the notes after them.", "values": {"magnetic_order": "antiferromagnetic", "kind_of_order_is_decided_in_this_method": true, "net_moment_μB_per_formula_unit": 0.0, "site_moments_μB": {"Fe": [2.27, -2.27]}, "list_of_orders": [{"order": "the ground state's order (spins opposed in all of the Fe–Fe pairs at 2.96 Å, none at 4.19 Å and none at 9.78 Å)", "energy_meV_per_magnetic_atom": -65}, {"order": "spins opposed in all of the Fe–Fe pairs at 2.96 Å, none at 4.19 Å and all at 9.78 Å", "energy_meV_per_magnetic_atom": -64}, {"order": "spins opposed in half of the Fe–Fe pairs at 2.96 Å, all at 4.19 Å and half at 9.78 Å", "energy_meV_per_magnetic_atom": -7.8}, {"order": "parallel spins", "energy_meV_per_magnetic_atom": 0}]}, "structure": {"cell": {"a": 4.196, "b": 19.706, "c": 4.084}, "sites": [["Ba", "4c", 0, 0.1091, 0.25], ["Fe", "4c", 0, 0.7549, 0.25], ["Si", "4c", 0, 0.3054, 0.25]], "relaxed_in": "r²SCAN+rVV10", "starting_structure": "a calculated one from the Alexandria database"}, "ground_state": {"method": "r²SCAN+rVV10", "program": "dft", "energy_above_hull_meV_per_atom": 153}, "notes_on_the_results": {"notes": ["By their coarse meshes of k-points, the list's energies can be several meV off.", "In a separate calculation of its elastic constants at 0 K, a strain lowered the structure's energy, so it came out mechanically unstable. These values are for it undistorted.", "Spins are opposed in all of the Fe–Fe pairs at 2.93 Å and in none at 4.08 Å. The spins form alternating (100) layers, 2.1 Å apart.", "This is the lowest state found from 14 collinear starts. The list's distances and energies, per Fe, are from rougher runs with fewer k-points, on the structure relaxed from parallel spins. With the two compared states relaxed and with the full k-points, this state lies 96 meV per Fe below parallel spins. The list leaves out further states, from +19.2 up."]}}